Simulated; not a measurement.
{"formula": "ZnSc2GeO6", "space_group": "R3", "property": "second-order optical susceptibility", "method": {"name": "r²SCAN perturbation theory to third order, for the electrons at low frequency with the ions held", "program": "The DFT code, with our own scripts for the figures over directions", "known_error": "In our tests on 17 crystals with gaps over 1.5 eV in r²SCAN, a main entry was typically 15% from the one measured with infrared light and at worst 3 times it, in NaNO₂, and small entries were far rougher."}, "notes": ["The response has local fields but no excitons, and keeps r²SCAN's own gap, which is about 4.2 eV on its k-mesh, though a mesh can miss the band edges.", "d is half of χ⁽²⁾, in Voigt's notation with x along a and z along c. Symmetry, and Kleinman's at low frequency, gives the entries that aren't listed, and all change sign in the inverted crystal.", "A powder's d is Kurtz and Perry's root mean square over orientations, which ignores phase matching. The largest d is a size, without its sign.", "Miller's ratio is the powder's d over the cube of the mean linear susceptibility.", "r²SCAN can make the gap of an oxide of Zn far too narrow and the electrons' response too large, as in our tests it made ZnO's d₃₃ three times what Zu et al. (arXiv:2304.14532) measured.", "The remaining notes are on the crystal's structure and ground state.", "The gap in r²SCAN is typically 20 to 30% too narrow, by our tests."], "structure": {"cell": {"a": 5.185, "c": 13.893}, "sites": [["Zn", "3a", 0, 0, 0], ["Sc", "3a", 0, 0, 0.2218], ["Sc", "3a", 0, 0, 0.729], ["Ge", "3a", 0, 0, 0.5212], ["O", "9b", 0.0349, 0.3376, 0.1233], ["O", "9b", 0.0447, 0.6617, 0.2818]], "relaxed_in": "r²SCAN", "starting_structure": "a calculated one from the Alexandria database"}, "values": {"powder_d_pm_per_V": 2.31, "largest_d_with_pump_and_harmonic_polarised_alike_pm_per_V": 3.16, "light_polarised_for_that_d": "at θ = 65° from z and φ = −2° from x", "d_pm_per_V": {"d33": -2.43, "d31": 2.19, "d11": 1.41, "d22": 0.15}, "refractive_indices_for_light_polarised": {"across c": 2.084, "along c": 2.036}, "miller_ratio_pm_per_V": 0.066}, "ground_state": {"method": "r²SCAN", "program": "dft", "energy_above_hull_meV_per_atom": 63, "magnetic_order": "none"}, "run_times": {"this_property": ["r²SCAN DFPT Raman tensors and χ⁽²⁾ with their ground state (10 atoms, 3×3×3 k-mesh, 4×4×4 k-mesh for the density and further k-points of its own for the field's response): 57 s on 16 vCPUs (Intel Xeon)."]}}